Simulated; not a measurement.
{"formula": "SrPd2Sb2", "space_group": "P4/nmm", "property": "plasma frequency and Fermi velocity", "method": {"name": "r²SCAN", "program": "The DFT code and BoltzTraP2 26.3.1", "known_error": "In our tests on 28 metals, its plasma frequencies missed the measured ones by 13% in the median and were mostly too high, most of all in the magnets Fe and FeSn, at 1.7 and 2.6 times the measured."}, "notes": ["BoltzTraP2 interpolated the bands from 228 irreducible k-points. The sums over the Fermi surface are at 300 K, without spin–orbit coupling. The plasma frequency is Drude's, unscreened. All electrons are taken to have one mean free path λ, which isn't calculated. Correlations that make electrons heavier are left out."], "structure": {"origin_choice": 2, "cell": {"a": 4.667, "c": 10.771}, "sites": [["Sr", "2c", 0.25, 0.25, 0.2407], ["Pd", "2a", 0.75, 0.25, 0], ["Pd", "2c", 0.25, 0.25, 0.6279], ["Sb", "2b", 0.75, 0.25, 0.5], ["Sb", "2c", 0.25, 0.25, 0.8735]], "relaxed_in": "r²SCAN", "starting_structure": "a calculated one from the Materials Project"}, "values": {"plasma_frequency_eV": 3.91, "rms_fermi_velocity_1e5_m_per_s": 5.65, "resistivity_times_mean_free_path_1e-16_ohm_m2": 19.8, "lowest_plasma_frequency_eV": 2.47, "highest_plasma_frequency_eV": 4.46, "resistivity_times_mean_free_path_along_best_axis_1e-16_ohm_m2": 15.5, "resistivity_times_mean_free_path_along_worst_axis_1e-16_ohm_m2": 43.8}, "ground_state": {"method": "r²SCAN", "program": "dft", "energy_above_hull_meV_per_atom": 0, "magnetic_order": "none"}, "notes_on_the_results": {"notes": ["The plasma frequency is 4.46 eV in the ab plane and 2.47 along c, with a root mean square of 3.91.", "The resistivity times λ is 15.5 × 10⁻¹⁶ Ω m² in the ab plane and 43.8 along c, with a harmonic mean of 19.8."]}, "run_times": {"this_property": ["r²SCAN single point with band energies (10 atoms, 196 k-points, bands at 40 k-points): 9 s on 4 vCPUs (AMD EPYC).", "r²SCAN single point with band energies, 4 runs (10 atoms, 196 k-points): from 11 s (bands at 98 k-points) to 22 s (bands at 320 k-points) on 16 vCPUs (AMD EPYC), summing to 63 s.", "BoltzTraP2, band interpolation and Boltzmann transport, 3 runs (10 atoms, 5 bands): from 3 s (40 irreducible k-points) to 5 s (228 irreducible k-points) on 4 vCPUs (AMD EPYC), summing to 11 s.", "Together these used 18 vCPU-minutes."]}}